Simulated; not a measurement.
{"formula": "Sc2FeSn2", "space_group": "C2/m", "property": "electric field gradients and quadrupole couplings", "method": {"name": "r²SCAN", "program": "dft", "known_error": "In our tests on 74 crystals, none a known magnet or with a U, 83 quadrupole couplings lay typically 10% from the measured ones, but small ones can be far off, and in four salts with nearly degenerate d orbitals Fe's Mössbauer splittings were mostly 1.6 to 3 times too large."}, "notes": ["The gradients are for atoms at rest. Vzz is the tensor's principal value of largest size. A coupling is the size of eQVzz/h, for the isotope's tabulated quadrupole moment Q (Stone, IAEA, INDC(NDS)-0833, 2021). A site's number counts its element's sites in the structure's order.", "Spin–orbit coupling is left out, which can move the gradients at and beside Sn. In our tests it moved some heavy elements' by next to nothing, and Bi's in Bi₂Se₃ by over half.", "The gradients are those of the magnetic state, whose order, uneven filling of the orbitals or slight distortion can give a site a gradient or an asymmetry that the structure's symmetry forbids. Where it makes a site's atoms differ, the largest is given. An NQR line leaves out the hyperfine field of that order, which would split it.", "The remaining notes are on the crystal's structure and ground state.", "r²SCAN puts the magnetic metals Cr, Fe and Co too low in energy beside many of their compounds, so one that has been made can seem unstable, most of all where that element is among its competing phases.", "r²SCAN can give a metal moments that are too large, or that the real one lacks, and can choose the wrong order."], "caution": "Some of these results are doubtful; see the notes after them.", "structure": {"cell": {"a": 10.645, "b": 4.318, "c": 10.378, "beta": 116.73}, "sites": [["Sc", "4i", 0.0219, 0, 0.3414], ["Sc", "4i", 0.1759, 0, 0.1024], ["Fe", "4i", 0.2913, 0, 0.6426], ["Sn", "4i", 0.35, 0, 0.416], ["Sn", "4i", 0.4675, 0, 0.1225]], "relaxed_in": "r²SCAN", "starting_structure": "a calculated one from the Open Quantum Materials Database"}, "values": {"sites": {"Sc1": {"Vzz_1e21_V_per_m2": 1.31, "asymmetry": 0.18, "Vzz_axis": "towards a neighbouring Fe", "isotope": "45Sc", "quadrupole_coupling_size_MHz": 6.95, "highest_NQR_line_MHz": 1.49}, "Sc2": {"Vzz_1e21_V_per_m2": 1.56, "asymmetry": 0.89, "Vzz_axis": "along b", "isotope": "45Sc", "quadrupole_coupling_size_MHz": 8.27, "highest_NQR_line_MHz": 1.62}, "Fe": {"Vzz_1e21_V_per_m2": 2.77, "asymmetry": 0.08}, "Sn1": {"Vzz_1e21_V_per_m2": 12.6, "asymmetry": 0.78}, "Sn2": {"Vzz_1e21_V_per_m2": 16.5, "asymmetry": 0.22}}}, "ground_state": {"method": "r²SCAN", "program": "dft", "energy_above_hull_meV_per_atom": 137, "magnetic_order": "antiferromagnetic"}, "notes_on_the_results": {"notes": ["At Fe, Sn1 and Sn2, a coarser mesh of k-points may change the gradient by up to a quarter, or by 0.04 × 10²¹ V/m² where it is small.", "Where the asymmetry is near 1, Vzz's sign and axis say little."]}, "run_times": {"this_property": ["r²SCAN single point with electric field gradients, 2 runs (20 atoms, spin-polarised): 1.9 min (288 k-points) and 3.1 min (540 k-points) on 16 vCPUs (Intel Xeon)."]}}